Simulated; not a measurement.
{"formula": "YAgS2", "space_group": "P2/m", "property": "Bader charges", "method": {"name": "r²SCAN, with Bader's analysis of the density", "program": "our DFT code", "known_error": "In our tests on over 100 crystals, our DFT code's and VASP's mean charges of an element differed by 0.01 e in the median, and by about 0.3 e at most, in perchlorates, where our DFT code's match a calculation with all the electrons."}, "notes": ["A Bader charge is not an oxidation state: in a salt it's usually smaller, and in an alloy it also counts how the atoms share the space.", "Our own script averages the atoms' charges, and gives any maximum of the density on a bond between two like atoms of a non-metal or metalloid to those atoms.", "The remaining notes are on the crystal's structure and ground state.", "r²SCAN puts Cu's and Ag's filled d levels too high, so such a compound's gap is typically 0.6 to 1.1 eV too narrow, and can close."], "caution": "The crystal's structure or ground state is in some doubt; see the notes after the results.", "structure": {"cell": {"a": 6.668, "b": 4.029, "c": 6.958, "beta": 91.64}, "sites": [["Ag", "2m", 0.415, 0, 0.704], ["Y", "1a", 0, 0, 0], ["Y", "1f", 0, 0.5, 0.5], ["S", "2m", 0.2166, 0, 0.3396], ["S", "2n", 0.2234, 0.5, 0.8414]], "relaxed_in": "r²SCAN", "starting_structure": "a calculated one from the Alexandria database"}, "values": {"mean_charges_e": {"Ag": 0.43, "Y": 2.03, "S": -1.23}, "mean_basin_volumes_Å3": {"Ag": 22.2, "Y": 14.4, "S": 28.5}}, "ground_state": {"method": "r²SCAN", "program": "our DFT code", "energy_above_hull_meV_per_atom": 13, "magnetic_order": "none"}, "notes_on_the_results": {"notes": ["The remaining notes are on the crystal's structure and ground state.", "The crystal lies 13 meV per atom above another structure of this formula, one built by analogy with a form of YCuS₂, in space group Pnma."]}, "run_times": {"this_property": ["Our DFT code, r²SCAN single point with Bader charges (8 atoms, 216 k-points): 14 s on 4 vCPUs (AMD EPYC)."]}}